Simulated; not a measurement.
{"step": "SiHCl3* → SiHCl2* + Cl*", "covered_by": "Ni*, 18 in the cell, or 15.6 a nm²", "face": "NiSi₂(111)", "about": "Part of a network of reactions for the thermal atomic layer deposition of NiSi2 on itself. The slab was cut from the crystal at rev-vdW-DF2's lattice (a = 5.437 Å), and is 10.9 Å thick, with its lowest 50% of atoms held and Si outermost. In rev-vdW-DF2 it had the lowest surface energy of 18 endings of 9 low-index faces that aren't polar, each in its smallest cell, at chemical potentials midway between those of the film's equilibria with its two neighbouring solids. In rev-vdW-DF2's tests of this slab with Cl, CO and an adatom, a finer k-mesh than the energies' moved an energy of adsorption by up to 0.02 eV (2.5%), a wider cell (where the site was the same) by 0.009 eV (1.1%), and more held layers by 0.01 eV (1.2%), where the percentages are of those energies' mean size.", "method": "Plane-wave PAW DFT in our DFT code. rev-vdW-DF2 made the structures and vibrations, from starts that learned potentials proposed, and r²SCAN+rVV10, optB88-vdW and RPBE are single points on those structures. optB88-vdW is close kin to rev-vdW-DF2, so their agreement shows little. RPBE has no dispersion, so it binds large fragments too weakly, to the slab and to each other. A star marks what is adsorbed. Energies are electronic, with no zero-point energy unless they say so. PET-MAD ran with D3 dispersion. The slab is Ni36Si72, with its lowest 54 atoms held, in a cell of 1.15 nm² by 30 Å, with a dipole correction. Its k-mesh is 2×2 shifted for structures and 3×3 shifted for energies, which are extrapolated from a Gaussian smearing of 0.2 eV. Each energy had a search for lower electronic states. rev-vdW-DF2's also tested for a magnet, and the other methods have spin only where it found one. But r²SCAN+rVV10, which favours magnets, was tried with spin on this layer in any case. In a bond or a structure the slab's atoms are marked (s) and the layer's (l), and z is from the slab's highest atom under the layer alone. Atoms count as bonded within 1.22 times the sum of their covalent radii plus 0.1 Å, and hollows of different stacking aren't told apart. Wavenumbers are with the slab held still, so by the reduced mass the stretch of a bond to one of its atoms is too low, by up to about half where that atom is much the lighter. The layer is held still too, so the stretch of a heavy atom's bond to one of its light atoms can be several times too low. The layer serves as the surface. Its atoms stay near their places in the lowest arrangement found in which all touch the slab, and none of the slab's moves by over about 1.8 Å. Each energy is taken against that layer alone. Whatever the equation names is added to the whole layer. Whether such a layer would form, or last at a process's temperature, isn't tested here. Each reactant and product is at its lowest found, in a cell of its own with the whole layer.", "the_layer_alone_in_rev-vdW-DF2": {"copies_by_their_bonds": {"Ni to 3 Ni and 4 Si": 9, "Ni to 1 Ni and 3 Si": 9}, "contacts_of_bonding_length_between_copies": {"Ni–Ni": 27}, "it_rebuilds_the_face": "It moves atoms of the slab by up to about 1.4 Å."}, "search": "The learned potential PET-MAD began 18 scans and 40 guesses with the bonds half made, and refined the lowest. DFT tried 3 of its lowest paths, and a lower one may exist. Moves between sites are taken to be faster than the step.", "known_errors": ["Against 15 barriers of small molecules on Ru, Rh, Ir and NiAl, derived from measurements (three are those of functionals that match molecular beams, one of them RPBE), the mean absolute error was 0.41 eV (46% of the mean size) in rev-vdW-DF2, 0.50 (55%) in r²SCAN+rVV10, 0.35 (39%) in optB88-vdW and 0.16 (18%) in RPBE. On average rev-vdW-DF2 put the 7 from the gas 0.56 eV (77%) too low, the 5 splittings on the surface 0.29 eV (31%) too low and the 3 recombinations 0.28 eV (22%) too high. In rev-vdW-DF2, 29 differences between them of over 0.2 eV (0.87 on average) were 58% off, and 86% had the right sign. So rev-vdW-DF2 missed our pass mark (0.2 eV and 25%, with differences under 50% off and 85% right in sign). RPBE met it. Trends between faces are barely tested. No measured case had a halogen, a precursor or a large ligand, or was on Mo or a silicide.", "That check is of clean faces. Among spectators only two values were checked, water's binding among O on Ru and CO's barrier to burning among O on Rh (with 0.44 of a layer, against the measured 0.5), and the mean absolute error was 0.18 eV (20% of the mean size) in rev-vdW-DF2, 0.33 (37%) in r²SCAN+rVV10, 0.18 (21%) in optB88-vdW and 0.27 (30%) in RPBE. These are too few for a pass.", "A lower arrangement may exist. A fragment that is no step's reactant has seldom had such a start.", "Of 161 random states and tops on covered faces, a search twice as long from another seed found one lower by over 0.1 eV for 29 (18%), by 1.12 eV at most, and only a higher one for 25. It found one for 1 of the 2 that had none.", "In 14 random cases with no spin in the narrower cells, VASP's r²SCAN+rVV10 gave the saddles' heights over their two ends within 0.008 eV of this program's on average (1.0% of their mean size), and 0.04 eV at worst."], "outcome": "The top is a saddle that was converged on DFT's forces, with a negative curvature along its mode. DFT relaxations from its two sides gave the structures before and after it. Those could stop at 0.05 eV/Å, so either may be a shelf and no true minimum.", "top_above_the_free_molecule_eV": {"covered": {"rev-vdW-DF2": -1.25, "r²SCAN+rVV10": -1.53, "optB88-vdW": -1.1, "RPBE": -0.07, "range": "1.46 eV, 148% of their mean size (0.43 eV without RPBE)", "signs": "agree"}, "clean": {"rev-vdW-DF2": 0.1, "r²SCAN+rVV10": 0.23, "optB88-vdW": -0.01, "RPBE": 1.1}}, "top_above_the_products_eV": {"covered": {"rev-vdW-DF2": 0.64, "r²SCAN+rVV10": 0.84, "optB88-vdW": 0.52, "RPBE": 0.57, "range": "0.32 eV, 50% of their mean size (0.32 eV without RPBE)"}, "clean": {"rev-vdW-DF2": 1.4, "r²SCAN+rVV10": 1.67, "optB88-vdW": 1.39, "RPBE": 1.61}}, "rise_of_the_top_from_the_clean_face_eV": {"rev-vdW-DF2": -1.34, "r²SCAN+rVV10": -1.76, "optB88-vdW": -1.08, "RPBE": -1.17, "range": "0.68 eV, 51% of their mean size (0.68 eV without RPBE)", "signs": "agree"}, "rates": {"about": "By transition-state theory, at kT/h over the highest in free energy of the top and the two sides, with no tunnelling, diffusion or count of equivalent paths. Where two fragments meet, a constant is per site, and is to be multiplied by both coverages. The adsorbate's atoms vibrate harmonically on a rigid slab, with imaginary modes and those under 50 cm⁻¹ raised to that, which understates the entropy of what is loosely bound. They leave out the layer's own vibrations and the entropy of its arrangements. The reactants apart have no energy here, so no rise to them is counted.", "°C": [200, 300, 400], "backward": {"rev-vdW-DF2_zero_point_change_to_the_top_eV": -0.01, "rev-vdW-DF2_prefactor_over_the_top_at_300_°C_per_s": "2.3e+12", "log10_rate_constant_per_s": {"rev-vdW-DF2": [5.7, 6.9, 7.7], "r²SCAN+rVV10": [3.5, 5.1, 6.2], "optB88-vdW": [7.0, 7.9, 8.6], "RPBE": [6.4, 7.5, 8.2], "range": [3.5, 2.8, 2.4], "range_without_RPBE": [3.5, 2.8, 2.4]}}}, "in_rev-vdW-DF2": {"apart": {"Cl*": "Cl to 2 Ni", "SiHCl2*": "Cl to 1 Ni (×2); Si to 4 Ni; H to 1 Ni"}, "along_the_path": {"before": {"eV_against_the_top_on_the_structures_mesh": -0.38, "parting_Si2–Cl5_Å": 2.2, "bonded": "Cl to 1 Ni (×2); Si to 1 Ni; H to 1 Ni"}, "top": {"eV_against_the_top_on_the_structures_mesh": 0.0, "parting_Si2–Cl5_Å": 2.34, "bonded": "Cl to 1 Ni (×2); Si to 2 Ni; H to 1 Ni"}, "after": {"eV_against_the_top_on_the_structures_mesh": -0.46, "parting_Si2–Cl5_Å": 3.85, "bonded": "Cl to 1 Ni; Si to 3 Ni and 1 Si; H to 1 Ni; Cl to 2 Ni"}}, "at_the_top": {"bonds_to_the_slab_Å": {"Cl1–Ni(l)": [2.32], "Si2–Ni(l)": [2.26, 2.57], "H3–Ni(l)": [1.51], "Cl5–Ni(l)": [2.21]}, "own_bonds_Å": {"Cl1–Si2": 2.19, "Si2–H3": 1.9, "Si2–Cl4": 2.09, "Si2–Cl5": 2.34}, "bader_charge_e": -0.33, "bader_charges_e": {"Cl1": -0.66, "Si2": 1.84, "H3": -0.23, "Cl4": -0.71, "Cl5": -0.58}, "work_function_eV": {"the_layer_alone": 4.96, "with_it": 5.27}, "wavenumbers_cm-1": "50i 51 60 101 145 166 184 218 229 292 378 424 483 605 1840", "structure_Å": "Cl1 0.00 0.00 2.80; Si2 0.04 -2.12 2.25; H3 1.91 -1.92 2.00; Cl4 0.60 -3.20 3.95; Cl5 -2.21 -2.37 2.86; Ni(l) -0.20 0.82 0.63; Ni(l) 1.58 -2.44 0.62; Ni(l) -1.97 -2.46 0.67"}}, "notes": ["SiHCl3* has no energy on this layer, as no state was found in which both stay whole."], "run_times": ["a search for a fragment's layers with the learned potential PET-MAD (135 atoms): 3,081 s on 16 vCPUs (AMD EPYC).", "anneals by molecular dynamics, and relaxations with a learned potential, and not DFT (126 atoms): 50 s on one shared H100.", "relaxations with a learned potential, and not DFT (126 atoms): 1 s on one shared H100.", "rev-vdW-DF2 relaxation of a slab in our DFT code, 3 runs (126 atoms): 96 to 209 s each on 16 vCPUs (AMD EPYC, Intel Xeon).", "rev-vdW-DF2 single point on a slab in our DFT code, with a search for lower electronic states, 4 runs (126 to 131 atoms): 41 to 895 s each on 16 vCPUs (AMD EPYC, Intel Xeon).", "a search for a fragment's poses with the learned potential PET-MAD (131 atoms): 2,059 s on 16 vCPUs (Intel Xeon).", "a search for a step's saddles with the learned potential PET-MAD (131 atoms): 2,647 s on 16 vCPUs (Intel Xeon).", "rev-vdW-DF2 search for a saddle and its ends in our DFT code, with the learned potential PET-MAD choosing the steps (131 atoms): 4,097 s on 16 vCPUs (Intel Xeon).", "r²SCAN+rVV10 single point on a slab in our DFT code, with a search for lower electronic states, 2 runs (126 to 131 atoms): 356 to 452 s each on 16 vCPUs (Intel Xeon).", "optB88-vdW single point on a slab in our DFT code, with a search for lower electronic states, 2 runs (126 to 131 atoms): 110 to 136 s each on 16 vCPUs (Intel Xeon).", "RPBE single point on a slab in our DFT code, with a search for lower electronic states, 2 runs (126 to 131 atoms): 60 to 106 s each on 16 vCPUs (AMD EPYC, Intel Xeon).", "r²SCAN+rVV10 single point on a slab in our DFT code, with a search for lower electronic states, 2 runs (126 to 131 atoms): 729 to 851 s each on 32 vCPUs (Intel Xeon).", "rev-vdW-DF2 force constants of an adsorbate by finite differences in our DFT code (131 atoms): 1,065 s on 16 vCPUs (Intel Xeon)."]}